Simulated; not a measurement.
{"material": "P6₃/mmc Lu(0001) on P6/mmm ThIr₅(0001)", "family": "joints between two conductors", "design": {"substrate": "ThIr5", "film": "Lu", "fit": 1}, "method": "One abrupt interface between two stoichiometric slabs in vacuum, at 0 K, with the film strained to the substrate. Indices are on the axes of each space group's standard setting. Each crystal was relaxed beforehand in r²SCAN+rVV10 in VASP. The learned potential PET-MAD ranked its faces and endings, and with D3 chose the arrangement, and but for magnetic metals and some other magnets set the film's thinning and inner displacements and each slab's far face, which DFT holds as they are. r²SCAN+rVV10 in our DFT code (PAW, 480 eV, dipole correction) relaxed up to 6 Å on each side of the interface, and the same atoms of each slab alone, for up to three pairs of endings. The values are those of the pair with the highest work of separation less the cost of its two cuts, which is the potential's less what the bare slabs gain in DFT.", "check_against_measurements": {"summary": "The works were compared with published values for 30 pairs. The 6 pairs of solid elements, whose values rest on estimated surface energies, were 0.27 J/m² off (root mean square), but the 24 of a metal on a carbide, nitride or boride, mostly measured as liquid drops and then raised by 28% (the median by which the solid metals' calculated surface energies exceed their liquids' measured surface tensions), were 1.3 J/m² too high on average, and their differences hardly beat predicting none (1.15 against 1.26 J/m²). The work functions of 41 faces, nearly all of elements, were 0.31 eV off, and 0.11 eV too low on average. Works between other compounds, and the distance, are unchecked. About a fifth of the library was added after this comparison: most of its magnets, ordered alloys and semimetals, every crystal of over 24 atoms, and those with Pr, Nd or a noble gas.", "properties": {"work of separation": {"bar": "missed, with an error in a change of 1.18 J/m², against a bar of 0.45 and 1.44 for predicting no change", "least_change_taken_as_resolved": "1.45 J/m²"}, "contact potential": {"bar": "missed, with an error in a change of 0.41 eV, against a bar of 0.30 and 0.82 for predicting no change", "least_change_taken_as_resolved": "0.45 eV"}}}, "known_limit": "Where our DFT code holds a lanthanide's 4f shell in the core, it uses pslibrary's PAW files with an added f projector. That projector was set by agreement with VASP, so a repeat in VASP isn't wholly independent.", "warnings": ["The 4f electrons of Lu are held in the core, as for a trivalent atom, by pslibrary's PAW files with an added f projector that was set by agreement with VASP.", "Nothing tests how far the two crystals would react in time, or whether this interface could be grown. Other faces, endings or oxygen contents can give very different values."], "caution": "Some of these results are doubtful; see the notes after them.", "substrate": {"formula": "ThIr5", "space_group": "P6/mmm", "lattice_lengths_A": [5.281, 5.281, 4.333], "face": "(0001)", "cells_in_the_ending": 1, "outer_planes_before_relaxing": "Ir₃, ThIr₂ at 2.2 Å", "on_the_relaxed_bare_face": "each element's outermost atom lies at a depth of 0.0 Å for Ir and 1.9 Å for Th", "bare_work_function_eV": 5.48}, "film": {"formula": "Lu", "space_group": "P6_3/mmc", "lattice_lengths_A": [3.5, 3.5, 5.46], "face": "(0001)", "cells_in_the_ending": 1, "outer_planes_before_relaxing": "Lu, Lu at 2.7 Å", "note": "The lattice lengths are the unstrained crystal's, and the bare levels the strained film's.", "bare_work_function_eV": 3.68}, "fit": "7 cells of Lu(0001) on 3 of ThIr₅(0001), with [1-540] along [1-100], in 72.5 Å² and 89 atoms; the film is strained by −1.2% and −1.2% in the plane and +0.8% along its normal", "values": {"work_of_separation_J_per_m2": 5.98, "shortest_distance_across_A": 2.6, "contact_potential_eV": -1.79}, "standard_errors": {}, "definitions": {"work_of_separation_J_per_m2": "The energy to part the interface into two relaxed slabs, with the film still strained.", "shortest_distance_across_A": "The shortest distance between an atom of the substrate and one of the film.", "contact_potential_eV": "The film's work function less the substrate's, on the bare faces that join."}, "search": ["the learned potential PET-MAD, with D3's dispersion, relaxed 32 placings of 2 pairs of endings, and has a work of separation of 5.68 J/m² for this one", "ThIr₅ ends, before relaxing and in one cell of its face, in Ir₃, ThIr₂ at 2.2 Å", "Lu ends, before relaxing and in one cell of its face, in Lu, Lu at 2.7 Å"], "other_endings": ["in the same DFT with ThIr₅ ending in ThIr₂, Ir₃ at 2.2 Å, which ranks 1.46 J/m² behind: contact potential −1.02 eV and work of separation 4.57 J/m², with a bare work function of 4.70 eV for ThIr₅ and Lu–Ir nearest across (its joined cell's furthest atom, of Ir, moved 1.09 Å; less sure, for a slab that may have changed form)"], "bonding": "shortest distance across 2.60 Å (Lu–Ir, the film's atom first); contacts within 1.17 times their covalent radii and 0.7 Å of both atoms' shortest: Lu–Ir 45.5 per nm² at 2.60–3.30 Å", "structure": {"cell_A": [[0.0, 9.147, 0.0], [-7.922, -4.574, 0.0], [0.0, 0.0, 38.4]], "symbols": "Th Ir Ir Ir Ir Ir Th Ir Ir Ir Ir Ir Th Ir Ir Ir Ir Ir Th Ir Ir Ir Ir Ir Th Ir Ir Ir Ir Ir Th Ir Ir Ir Ir Ir Th Ir Ir Ir Ir Ir Th Ir Ir Ir Ir Ir Th Ir Ir Ir Ir Ir Lu Lu Lu Lu Lu Lu Lu Lu Lu Lu Lu Lu Lu Lu Lu Lu Lu Lu Lu Lu Lu Lu Lu Lu Lu Lu Lu Lu Lu Lu Lu Lu Lu Lu Lu", "substrate_atoms": 54, "positions_from_the_learned_potential_A": [[-5.27, -0.0, 7.62], [-5.22, 2.67, 7.25], [-2.58, 1.91, 7.25], [-1.18, 2.1, 9.51], [-2.8, -0.0, 9.36], [-3.82, 2.47, 9.51], [-5.26, -0.01, 11.86], [-5.27, 3.12, 11.58], [-2.63, 1.45, 11.58], [-1.19, 2.12, 13.72], [-2.82, -0.02, 13.88], [-3.86, 2.45, 13.75], [-5.26, -0.01, 15.68], [-5.35, 2.95, 16.0], [-2.57, 1.63, 15.9], [-1.32, 2.24, 18.11], [-2.64, 0.01, 17.88], [-3.91, 2.25, 18.06], [-7.91, 4.57, 7.62], [-7.86, -1.91, 7.25], [-5.22, -2.67, 7.25], [-3.82, 6.67, 9.51], [-5.44, 4.57, 9.36], [-6.46, -2.1, 9.51], [-7.9, 4.56, 11.86], [-7.91, -1.45, 11.58], [-5.27, 6.02, 11.58], [-3.85, 6.68, 13.75], [-5.45, 4.57, 13.88], [-6.48, -2.12, 13.77], [-7.89, -4.55, 15.69], [-7.91, -1.55, 16.0], [-5.23, -2.97, 16.0], [-3.95, -2.21, 18.23], [-5.18, 4.57, 18.15], [-6.6, -2.31, 18.2], [-2.63, 4.57, 7.62], [-2.58, 7.24, 7.25], [-7.86, 1.91, 7.25], [-6.46, 2.1, 9.51], [-0.16, 4.57, 9.36], [-1.18, 7.05, 9.51], [-2.62, 4.56, 11.86], [-2.63, -1.45, 11.58], [-7.91, 1.45, 11.58], [-6.49, 2.11, 13.75], [-0.18, 4.58, 13.88], [-1.19, 7.03, 13.74], [-2.66, 4.54, 15.7], [-2.53, 7.42, 15.97], [-7.91, 1.65, 16.03], [-6.56, 2.26, 18.31], [-0.05, 4.59, 18.18], [-1.27, 6.94, 18.34], [-1.84, 5.51, 31.15], [-7.87, 1.61, 28.51], [-1.83, 5.52, 25.77], [-0.02, 6.2, 21.02], [-2.58, 4.74, 19.29], [-4.1, 2.9, 31.15], [-2.21, 3.57, 28.51], [-4.09, 2.91, 25.77], [-2.34, 3.6, 23.0], [-4.71, 2.81, 20.5], [-0.71, 2.24, 31.15], [-6.74, -1.66, 28.51], [-0.7, 2.26, 25.77], [-6.72, -1.56, 23.18], [-0.43, 2.77, 20.52], [-6.36, 0.28, 31.15], [-4.47, 0.95, 28.51], [-6.36, 0.3, 25.77], [-4.47, 0.83, 23.03], [-5.45, -0.03, 19.28], [-2.97, -0.37, 31.15], [-1.08, 0.3, 28.51], [-2.96, -0.36, 25.77], [-0.98, 0.36, 23.01], [-2.66, -0.65, 20.45], [-7.5, 3.55, 31.15], [-5.6, 4.22, 28.51], [-7.49, 3.56, 25.77], [-5.71, 4.18, 23.18], [-7.73, 4.51, 19.29], [-5.23, -2.98, 31.15], [-3.34, 6.83, 28.51], [-5.22, -2.97, 25.77], [-3.23, 6.78, 23.15], [-5.2, -3.0, 20.61]], "relaxed_positions_A": [[-5.27, -0.0, 7.62], [-5.22, 2.67, 7.25], [-2.58, 1.91, 7.25], [-1.18, 2.1, 9.51], [-2.8, -0.0, 9.36], [-3.82, 2.47, 9.51], [-5.26, -0.01, 11.86], [-5.27, 3.12, 11.58], [-2.63, 1.45, 11.58], [-1.25, 2.22, 13.75], [-2.67, -0.02, 13.89], [-3.92, 2.32, 13.72], [-5.28, -0.01, 15.71], [-5.27, 2.87, 16.04], [-2.66, 1.7, 15.93], [-1.28, 2.18, 18.13], [-2.6, -0.04, 17.78], [-3.91, 2.19, 18.2], [-7.91, 4.57, 7.62], [-7.86, -1.91, 7.25], [-5.22, -2.67, 7.25], [-3.82, 6.67, 9.51], [-5.44, 4.57, 9.36], [-6.46, -2.1, 9.51], [-7.9, 4.56, 11.86], [-7.91, -1.45, 11.58], [-5.27, 6.02, 11.58], [-3.9, 6.8, 13.74], [-5.31, 4.57, 13.93], [-6.54, -2.24, 13.77], [-7.87, -4.54, 15.68], [-7.87, -1.62, 16.01], [-5.16, -2.89, 16.04], [-3.93, -2.21, 18.29], [-5.16, 4.56, 18.09], [-6.57, -2.3, 18.2], [-2.63, 4.57, 7.62], [-2.58, 7.24, 7.25], [-7.86, 1.91, 7.25], [-6.46, 2.1, 9.51], [-0.16, 4.57, 9.36], [-1.18, 7.05, 9.51], [-2.62, 4.56, 11.86], [-2.63, -1.45, 11.58], [-7.91, 1.45, 11.58], [-6.55, 2.23, 13.77], [-0.02, 4.58, 13.91], [-1.25, 6.91, 13.74], [-2.62, 4.51, 15.69], [-2.57, 7.31, 15.98], [-7.94, 1.74, 16.06], [-6.57, 2.26, 18.3], [-0.06, 4.57, 18.09], [-1.28, 6.92, 18.35], [-1.77, 5.68, 31.27], [-7.8, 1.78, 28.62], [-1.76, 5.69, 25.89], [-0.17, 6.27, 20.92], [-2.59, 4.64, 19.24], [-4.03, 3.07, 31.27], [-2.14, 3.74, 28.62], [-4.02, 3.08, 25.89], [-2.32, 3.75, 23.03], [-4.84, 2.86, 20.56], [-0.64, 2.42, 31.27], [-6.67, -1.49, 28.62], [-0.63, 2.43, 25.89], [-6.68, -1.32, 23.23], [-0.41, 2.78, 20.55], [-6.3, 0.46, 31.27], [-4.4, 1.12, 28.62], [-6.29, 0.47, 25.89], [-4.35, 1.01, 23.16], [-5.52, -0.03, 19.3], [-2.9, -0.2, 31.27], [-1.01, 0.47, 28.62], [-2.89, -0.19, 25.89], [-0.9, 0.52, 23.07], [-2.67, -0.16, 20.38], [-7.43, 3.72, 31.27], [-5.54, 4.39, 28.62], [-7.42, 3.73, 25.89], [-5.6, 4.38, 23.31], [-7.69, 4.54, 19.25], [-5.16, -2.81, 31.27], [-3.27, 7.0, 28.62], [-5.16, -2.8, 25.89], [-3.14, 7.01, 23.24], [-5.11, -2.92, 20.64]], "largest_force_eV_per_A": 0.064}, "notes_on_the_results": {"warnings": ["The joined cell has rearranged, moving an atom of Lu in Lu by 2.2 Å, and another search could end elsewhere.", "In the joined cell, through much of the slab of ThIr₅, some distances between neighbours have changed by about 0.3 Å beyond any strain, so it may no longer have the structure that is named."]}, "run_times": ["structure search with the learned potential PET-MAD and D3 (89 atoms): 246 s on 16 vCPUs (AMD EPYC).", "r²SCAN+rVV10 relaxation of a slab in our DFT code, 4 runs (35 to 89 atoms): 95 to 3,454 s each on 16 vCPUs (Intel Xeon).", "r²SCAN+rVV10 single point of a slab in our DFT code, 3 runs (35 to 89 atoms): 101 to 1,246 s each on 16 vCPUs (Intel Xeon).", "r²SCAN+rVV10 relaxation of a slab in our DFT code, 2 runs (54 atoms): 118 to 255 s each on 16 vCPUs (Intel Xeon).", "r²SCAN+rVV10 single point of a slab in our DFT code, 2 runs (54 atoms): 94 to 104 s each on 16 vCPUs (Intel Xeon)."]}